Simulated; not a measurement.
{"formula": "LaY4Bi5", "space_group": "Immm", "property": "orbital make-up of the electronic states", "method": {"name": "r²SCAN+rVV10, with Löwdin's projections of the states", "program": "our DFT code", "known_error": "In our tests on 61 crystals, our DFT code and VASP agreed within 0.05 eV on a centre and 1 point on a share nine times in ten, but another choice of orbitals often changes a share by 10 to 60% of itself, and typically moves a centre by 0.1 eV, or by 0.3 for an early metal's d and 0.7 for a metal's p."}, "notes": ["Our DFT code projects the states on free atoms' orbitals, made orthogonal by Löwdin's method, and our own script averages over energy, so counts and shares are approximate.", "A shell's centre is the mean energy of the middle 80% of its filled states, over all its element's atoms, and its marks are the means around their 10% and 90% points. Its count includes its share of the bonds, so a formally empty shell has one too.", "Energies are from the Fermi level, and states are counted down to −12 eV, or −17 for La 5d, Y 4d, Bi 6s and Bi 6p. A shell may have gaps between its marks, so its centre is a mean and needn't be a level. Weight in a distant band can pull a mark far out, and the centre too.", "Densities of states are of both spins, and are converged to about 5%, except beside narrow peaks and in dips. Those at the Fermi level are averaged over about 0.1 eV, so beside a steep edge they take in its tail.", "The rest of the states lies in shells that aren't named, such as most elements' outer s, or in no orbital, as between the atoms. Most metals' empty p shells aren't projected on, so their neighbours' counts and shares take in part of that weight.", "The d shells of La and Y are wide enough to take in part of the neighbours' states, so their weight in the filled states and at the Fermi level can be too high.", "The f shell of La is empty in the free atom, so its count is mixed in from other states, and its weight in the filled states and at the Fermi level depends much on the projection.", "These states are calculated without spin–orbit coupling, which would split Bi 6p."], "structure": {"cell": {"a": 4.496, "b": 6.37, "c": 22.485}, "sites": [["La", "2a", 0, 0, 0], ["Y", "4i", 0, 0, 0.2026], ["Y", "4i", 0, 0, 0.3994], ["Bi", "2d", 0.5, 0, 0.5], ["Bi", "4j", 0.5, 0, 0.105], ["Bi", "4j", 0.5, 0, 0.3008]], "relaxed_in": "r²SCAN+rVV10", "starting_structure": "a calculated one from the Alexandria database"}, "values": {"filled_shells": {"La 5d": {"electrons_per_atom": 2.0, "centre_eV": null, "lower_mark_eV": null, "upper_mark_eV": -1.1}, "La 4f": {"electrons_per_atom": 0.2, "centre_eV": -1.42, "lower_mark_eV": -4.0, "upper_mark_eV": -0.5}, "Y 4d": {"electrons_per_atom": 1.9, "centre_eV": null, "lower_mark_eV": null, "upper_mark_eV": -1.1}, "Bi 6s": {"electrons_per_atom": 1.6, "centre_eV": -10.7, "lower_mark_eV": -11.1, "upper_mark_eV": -10.3}, "Bi 6p": {"electrons_per_atom": 3.9, "centre_eV": -2.19, "lower_mark_eV": -3.5, "upper_mark_eV": -1.1}}, "states_at_the_fermi_level_per_eV_per_atom": 0.11, "mean_states_per_eV_per_atom_in_ranges_from_the_fermi_level": {"−1.5 to 0 eV": 0.44, "−0.3 to 0 eV": 0.097, "0 to 0.3 eV": 0.13, "0 to 1.5 eV": 0.35}, "shares_at_the_fermi_level_percent": {"Y 4d": 45, "Bi 6p": 36, "La 5d": 13, "La 4f": 3, "the rest": 3}, "states_at_the_fermi_level_per_eV_per_atom_of_its_element": {"La 5d": 0.15, "La 4f": 0.032, "Y 4d": 0.13, "Bi 6s": 0.0, "Bi 6p": 0.079}}, "ground_state": {"method": "r²SCAN+rVV10", "program": "our DFT code", "energy_above_hull_meV_per_atom": 12, "magnetic_order": "none"}, "notes_on_the_results": {"notes": ["Part of La 5d lies far down, among the s bands, which pull its lower mark down to −8.1 eV, and can pull its centre too, which comes out at −2.42 eV, so neither is given as a value.", "Part of Y 4d lies far down, among the s bands, which pull its lower mark down to −7.7 eV, and can pull its centre too, which comes out at −2.27 eV, so neither is given as a value.", "Within 1.5 eV of the Fermi level the density of states, per eV and atom and averaged over about 0.1 eV, is highest (1.18) at the lower end of that range. Within 1.5 eV of the Fermi level it is lowest (0.095) at −0.20 eV.", "The remaining notes are on the crystal's structure and ground state.", "Spin–orbit coupling takes the ground state's density of states at the Fermi level from 0.11 to 0.16 per eV per atom."]}, "run_times": {"this_property": ["Our DFT code, r²SCAN+rVV10 single point with density of states (10 atoms, 8×8×8 k-mesh, 15×15×15 k-mesh for the density of states): 81 s on 16 vCPUs (AMD EPYC)."]}}